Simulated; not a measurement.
{"material": "amorphous SiO₂/largely crystalline HfO₂ with an oxide layer of 50% Mo and 50% Pr", "family": "dipole layers between amorphous silica and largely crystalline hafnia", "design": {"dopant": "Pr", "codopant": "Mo", "share": 50}, "added_cations_1e14_per_cm2": {"Mo": 3.63, "Pr": 3.63}, "method": "Learned potentials made this structure. NEP89 quenched the two films, and PET-MAD relaxed them, and then, with every mass set to 25 u, melted the middle of the stack at 5000 K, held it at 3200 K for 4.5 ps, cooled it to 1400 K in 9 ps and then to 100 K, and relaxed it. r²SCAN in our DFT code at 500 eV (PAW, Γ point, dipole correction) then relaxed it for up to 12 steps, towards 0.12 eV/Å. Atoms tagged 0 stayed where the potentials put them, and those tagged 2 moved as one body. The undoped stacks' and crystalline oxides' values were calculated beforehand in our DFT code, with the same PAW files. A threshold shift is the vacuum step of a blank, which is the same stack with a layer of HfO₂, less this stack's. The learned potential is poor for open 4f shells, so it melted La in place of Pr, and only the DFT relaxation tells the two apart. There Pr is trivalent, with its 4f electrons held in the core, so their levels are left out of the gap.", "check_against_measurements": "This method missed its check: for six elements, differences between mean shifts were 0.32 V off, where 0.25 was allowed and predicting no change gives 0.44. That supports a large change's direction, and not its size. The other quantities are unchecked. No measured shift was compared for Mo. No measured shift was compared for Pr.", "limits": "There is no silicon channel, gate metal or fixed charge, and the layer was put at the interface by hand. The potentials have no explicit long-range electrostatics. PET-MAD's energies favour large dipoles more than r²SCAN's do, so it probably exaggerates differences between layers. The slab's free faces can set its gap. The melt's height is fixed by an assumed volume for each oxide, which the added thickness mostly repeats.", "note": "This is one small glass. Its step scatters from glass to glass by 0.6 to 1.2 V, depending on the layer, so only the mean of many is a prediction. A state's shares are as our DFT code divides it among the atoms, and another division would give other shares.", "caution": "Some of these results are doubtful; see the notes after them.", "zero_of_the_shifts": "The blank only adds HfO₂ to HfO₂, which should shift nothing, yet its vacuum step lies 0.26 ± 0.05 V from that of the stack with no layer, for an unknown cause. So the zero of these shifts is unsure by about that much, and those from the blank were mostly more negative than the measured ones.", "threshold_shift_of_all_cells_V": {"mean": -0.447, "standard_error": 0.077, "cells": 127, "mean_from_the_stack_with_no_layer": -0.185}, "r2SCAN": {"vacuum_step_hafnia_less_silica_eV": -2.538, "slab_gap_eV": 2.428, "highest_filled_state_shares": {"Si": 0.03, "O": 0.95, "Hf": 0.0, "Pr": 0.02, "Mo": 0.0}, "lowest_empty_state_shares": {"Si": 0.02, "O": 0.4, "Hf": 0.0, "Pr": 0.01, "Mo": 0.57}, "threshold_shift_V": 0.672, "largest_force_left_eV_per_angstrom": 0.244, "dopants": {"Mo": {"effective_coordination_number": 3.98, "oxygen_bond_angstrom": 1.788, "share_of_its_oxygens_on_Si": 0.28, "share_of_its_oxygens_on_Hf": 0.28}, "Pr": {"effective_coordination_number": 5.3, "oxygen_bond_angstrom": 2.4, "share_of_its_oxygens_on_Si": 0.4, "share_of_its_oxygens_on_Hf": 0.35}}, "Si_O_Si_bridges": 42, "oxygens_on_one_Si": 12, "O_O_bonds": 0}, "structure_from_the_learned_potentials": {"cell_angstrom": [10.5, 10.5, 30.0], "elements": "Si O O O O Si O Si O O O O O O O O Si O O O O Si Si O Si Si Si Si O O O O O O O O O Si O O O Si Si O O O Si O Si Si Si Si O O Si O O O O O O O Si Si O O Si Si O Si O O O O O O O Hf O O O O O O Hf Hf Hf Hf Hf Hf Hf O O Hf Hf Hf Hf Hf Hf Hf Hf Hf Hf O O O O O Hf O O O Hf O O Hf O O O O O O O O O O O O O Hf O O Hf O O O O O Hf O O O O O O O Pr O O O O Pr Pr Pr O O Mo O O Mo O O Mo O Mo O O O O O", "tags": "00000110011001011111111110001000100000011011111001110100100101001111111022111212111212111222212111111221221221112122111222122212221122221112211211111111111111111111111111", "positions_angstrom": [[9.438, 1.567, 7.258], [3.667, 6.087, 7.417], [10.252, 8.343, 5.638], [7.912, 2.169, 7.411], [0.241, 3.894, 8.539], [0.76, 7.078, 11.341], [3.661, 8.501, 19.471], [0.986, 3.529, 7.166], [6.335, 0.138, 7.172], [6.935, 5.209, 11.006], [3.149, 0.05, 11.754], [3.45, 8.221, 8.941], [4.907, 9.695, 5.281], [10.314, 1.208, 13.794], [9.073, 8.654, 8.137], [1.862, 1.997, 10.425], [6.875, 2.699, 13.808], [6.243, 0.07, 10.936], [0.927, 5.718, 10.456], [6.894, 1.144, 13.584], [2.143, 7.906, 11.531], [6.36, 6.665, 10.632], [3.825, 3.649, 13.532], [9.294, 4.206, 10.698], [10.22, 4.988, 9.61], [6.342, 1.71, 7.528], [2.511, 9.424, 8.351], [1.383, 8.343, 5.841], [9.072, 9.458, 12.879], [2.467, 2.821, 7.288], [5.47, 8.047, 7.221], [5.261, 2.635, 6.712], [3.288, 6.587, 14.929], [9.355, 0.16, 6.477], [1.267, 4.969, 6.492], [10.402, 2.577, 6.402], [9.43, 6.233, 8.878], [3.481, 10.419, 5.692], [10.253, 1.352, 8.652], [1.657, 10.186, 9.442], [5.401, 6.477, 9.344], [2.72, 5.62, 6.171], [10.296, 10.459, 12.786], [7.193, 2.566, 10.838], [5.726, 1.812, 8.967], [5.589, 7.3, 11.893], [3.073, 1.651, 11.462], [7.583, 8.795, 5.892], [6.082, 9.27, 6.357], [5.959, 1.562, 10.522], [2.577, 9.199, 12.449], [9.043, 7.695, 9.437], [2.229, 6.995, 5.407], [2.82, 2.504, 12.859], [9.071, 9.065, 6.548], [2.196, 9.582, 5.122], [7.889, 3.691, 12.976], [1.453, 8.596, 7.447], [3.56, 4.339, 5.504], [7.605, 7.672, 10.213], [3.37, 10.364, 7.333], [10.182, 8.02, 10.563], [4.518, 7.212, 8.23], [3.714, 2.834, 6.191], [8.678, 7.532, 17.353], [8.612, 2.682, 17.413], [7.263, 2.091, 16.714], [7.838, 3.925, 11.367], [10.394, 0.484, 11.213], [0.714, 0.924, 9.909], [4.535, 2.161, 11.08], [3.457, 1.497, 5.261], [0.192, 10.031, 22.851], [3.696, 2.257, 23.059], [0.143, 6.392, 19.147], [7.532, 1.502, 20.088], [5.494, 3.68, 21.23], [7.195, 0.785, 24.44], [1.885, 3.591, 21.159], [7.191, 10.031, 22.853], [5.514, 8.938, 21.205], [5.21, 6.125, 20.665], [0.252, 3.771, 19.228], [5.443, 7.192, 24.871], [7.107, 5.282, 20.805], [3.694, 0.783, 24.439], [9.0, 2.706, 19.377], [7.061, 10.109, 20.616], [1.801, 7.519, 19.55], [1.943, 8.622, 23.336], [8.944, 3.375, 23.355], [8.942, 4.749, 24.825], [1.945, 1.935, 24.875], [9.004, 7.698, 19.395], [5.444, 8.622, 23.336], [0.344, 10.215, 20.772], [1.803, 2.351, 19.3], [5.678, 2.56, 19.5], [5.102, 7.13, 18.835], [3.562, 4.857, 20.746], [3.673, 10.07, 20.725], [7.193, 6.041, 24.45], [3.693, 6.042, 24.45], [9.757, 9.873, 16.32], [8.943, 7.19, 24.871], [5.442, 9.996, 24.802], [10.402, 1.247, 19.554], [1.941, 4.749, 24.824], [5.445, 3.374, 23.356], [0.254, 3.944, 14.2], [3.158, 3.695, 14.996], [7.43, 8.686, 15.306], [0.193, 6.041, 24.449], [2.937, 0.309, 18.57], [3.692, 4.782, 22.87], [0.194, 0.785, 24.439], [5.198, 0.745, 20.193], [0.235, 8.908, 19.285], [7.685, 9.358, 18.832], [0.192, 4.783, 22.869], [5.443, 4.75, 24.824], [7.194, 4.783, 22.869], [1.885, 8.838, 21.219], [0.194, 2.26, 23.06], [8.946, 9.994, 24.804], [1.942, 7.191, 24.869], [2.08, 0.872, 20.847], [3.694, 7.505, 23.054], [0.192, 7.504, 23.052], [8.944, 8.62, 23.336], [8.9, 6.295, 20.958], [8.979, 3.709, 21.21], [1.945, 3.374, 23.356], [8.944, 1.934, 24.877], [7.193, 7.504, 23.053], [7.196, 2.259, 23.061], [7.296, 0.493, 16.642], [7.244, 4.056, 19.228], [0.153, 5.066, 20.785], [5.446, 1.934, 24.878], [1.945, 9.996, 24.804], [1.909, 6.146, 21.074], [8.904, 9.15, 21.128], [3.689, 10.03, 22.851], [5.92, 2.495, 17.532], [5.236, 5.912, 17.273], [2.836, 5.013, 16.827], [3.842, 8.61, 13.325], [4.92, 8.805, 17.334], [7.217, 3.051, 15.386], [7.104, 6.715, 19.181], [7.381, 5.446, 16.829], [6.865, 9.499, 12.801], [1.419, 1.845, 15.128], [1.827, 2.776, 17.334], [2.926, 10.363, 15.848], [4.381, 6.759, 13.585], [0.258, 6.607, 12.842], [8.698, 5.79, 14.86], [8.205, 9.304, 16.71], [5.366, 3.269, 13.585], [3.817, 5.138, 12.791], [10.377, 5.616, 14.395], [1.23, 9.669, 13.204], [3.266, 9.508, 17.325], [5.84, 6.542, 14.433], [2.142, 8.124, 17.432], [0.789, 6.037, 15.818], [3.726, 3.299, 19.334], [3.251, 6.022, 18.972]]}, "structure_after_r2SCAN": {"cell_angstrom": [10.5, 10.5, 30.0], "elements": "Si O O O O Si O Si O O O O O O O O Si O O O O Si Si O Si Si Si Si O O O O O O O O O Si O O O Si Si O O O Si O Si Si Si Si O O Si O O O O O O O Si Si O O Si Si O Si O O O O O O O Hf O O O O O O Hf Hf Hf Hf Hf Hf Hf O O Hf Hf Hf Hf Hf Hf Hf Hf Hf Hf O O O O O Hf O O O Hf O O Hf O O O O O O O O O O O O O Hf O O Hf O O O O O Hf O O O O O O O Pr O O O O Pr Pr Pr O O Mo O O Mo O O Mo O Mo O O O O O", "tags": "00000110011001011111111110001000100000011011111001110100100101001111111022111212111212111222212111111221221221112122111222122212221122221112211211111111111111111111111111", "positions_angstrom": [[9.438, 1.567, 7.258], [3.667, 6.087, 7.417], [10.252, 8.343, 5.638], [7.912, 2.169, 7.411], [0.241, 3.894, 8.539], [0.825, 7.161, 11.294], [3.149, 9.449, 19.447], [0.986, 3.529, 7.166], [6.335, 0.138, 7.172], [6.998, 5.453, 11.089], [2.97, 0.307, 11.865], [3.45, 8.221, 8.941], [4.907, 9.695, 5.281], [10.489, 1.347, 13.644], [9.073, 8.654, 8.137], [1.648, 2.108, 10.442], [6.75, 3.011, 13.805], [6.012, 0.372, 11.205], [0.942, 5.756, 10.464], [7.016, 1.466, 13.877], [2.196, 8.036, 11.455], [6.371, 6.856, 10.648], [3.785, 3.919, 13.431], [9.27, 4.242, 10.695], [10.232, 5.0, 9.616], [6.342, 1.71, 7.528], [2.511, 9.424, 8.351], [1.383, 8.343, 5.841], [9.006, 9.613, 13.052], [2.467, 2.821, 7.288], [5.47, 8.047, 7.221], [5.261, 2.635, 6.712], [3.354, 6.829, 14.894], [9.355, 0.16, 6.477], [1.267, 4.969, 6.492], [10.402, 2.577, 6.402], [9.43, 6.233, 8.878], [3.481, 10.419, 5.692], [10.253, 1.352, 8.652], [1.706, 10.24, 9.447], [5.387, 6.543, 9.4], [2.72, 5.62, 6.171], [10.294, 10.505, 12.794], [6.988, 2.831, 10.893], [5.765, 1.786, 8.978], [5.635, 7.542, 11.916], [2.895, 1.883, 11.447], [7.583, 8.795, 5.892], [6.082, 9.27, 6.357], [5.787, 1.793, 10.56], [2.513, 9.348, 12.416], [9.054, 7.708, 9.427], [2.229, 6.995, 5.407], [2.668, 2.878, 12.768], [9.071, 9.065, 6.548], [2.196, 9.582, 5.122], [7.85, 3.928, 13.011], [1.453, 8.596, 7.447], [3.56, 4.339, 5.504], [7.604, 7.812, 10.151], [3.37, 10.364, 7.333], [10.188, 8.046, 10.553], [4.518, 7.212, 8.23], [3.714, 2.834, 6.191], [8.076, 8.585, 17.394], [7.866, 3.857, 17.424], [6.545, 3.134, 16.764], [7.806, 4.105, 11.394], [10.338, 0.37, 11.174], [0.665, 0.907, 9.912], [4.291, 2.388, 10.874], [3.457, 1.497, 5.261], [-0.396, 11.178, 22.835], [3.108, 3.404, 23.043], [-0.462, 7.461, 19.126], [6.948, 2.576, 20.042], [4.888, 4.752, 21.227], [6.607, 1.932, 24.424], [1.286, 4.693, 21.157], [6.603, 11.178, 22.836], [4.934, 10.028, 21.213], [4.611, 7.169, 20.663], [-0.339, 4.848, 19.174], [4.855, 8.339, 24.854], [6.544, 6.378, 20.805], [3.106, 1.93, 24.422], [8.398, 3.802, 19.362], [6.476, 11.208, 20.641], [1.246, 8.559, 19.399], [1.355, 9.769, 23.319], [8.356, 4.522, 23.339], [8.354, 5.896, 24.808], [1.357, 3.082, 24.859], [8.425, 8.769, 19.426], [4.856, 9.769, 23.319], [-0.225, 11.267, 20.726], [1.176, 3.424, 19.286], [5.106, 3.639, 19.54], [4.572, 8.041, 18.766], [2.96, 5.953, 20.695], [3.129, 11.074, 20.644], [6.605, 7.189, 24.434], [3.105, 7.189, 24.433], [8.955, 10.988, 16.345], [8.355, 8.338, 24.854], [4.854, 11.143, 24.786], [9.782, 2.327, 19.567], [1.353, 5.896, 24.808], [4.856, 4.521, 23.34], [-0.083, 4.392, 14.405], [3.178, 4.026, 14.921], [6.664, 9.637, 15.449], [-0.395, 7.188, 24.432], [2.749, 1.272, 18.526], [3.103, 5.929, 22.854], [-0.394, 1.932, 24.422], [4.644, 1.861, 20.329], [-0.328, 9.976, 19.238], [7.112, 10.412, 18.894], [-0.396, 5.93, 22.853], [4.855, 5.897, 24.808], [6.606, 5.931, 22.853], [1.328, 9.914, 21.166], [-0.394, 3.407, 23.044], [8.358, 11.141, 24.787], [1.354, 8.338, 24.852], [1.527, 1.906, 20.679], [3.106, 8.652, 23.037], [-0.396, 8.652, 23.036], [8.356, 9.768, 23.319], [8.355, 7.384, 20.998], [8.408, 4.799, 21.193], [1.357, 4.521, 23.339], [8.356, 3.081, 24.861], [6.605, 8.652, 23.036], [6.607, 3.407, 23.045], [6.511, 1.535, 16.931], [6.65, 5.118, 19.274], [-0.416, 6.16, 20.752], [4.858, 3.081, 24.861], [1.356, 11.144, 24.788], [1.349, 7.246, 20.985], [8.344, 10.247, 21.14], [3.101, 11.177, 22.834], [5.19, 3.702, 17.496], [4.889, 6.731, 17.326], [2.959, 5.366, 16.843], [3.822, 8.839, 13.29], [4.59, 9.641, 17.363], [6.642, 3.76, 15.281], [6.551, 7.803, 19.278], [7.066, 6.479, 16.68], [6.815, 9.84, 12.981], [1.224, 2.503, 15.023], [1.388, 3.522, 17.335], [2.817, 11.296, 15.777], [4.45, 7.055, 13.571], [0.372, 6.763, 12.838], [8.747, 6.584, 14.994], [7.46, 10.363, 16.805], [5.236, 3.29, 13.248], [3.915, 5.438, 12.768], [10.368, 6.123, 14.508], [1.132, 9.578, 13.197], [2.98, 10.471, 17.299], [5.912, 6.939, 14.521], [1.657, 9.286, 17.369], [0.929, 6.48, 15.841], [3.139, 4.369, 19.302], [2.684, 6.991, 18.837]]}, "notes_on_the_results": {"known_limit": "Where our DFT code holds a lanthanide's 4f shell in the core, it uses pslibrary's PAW files with an added f projector. That projector was set by agreement with VASP, so a repeat in VASP isn't wholly independent. "}, "run_times": ["melt and quench of 2 cells with the learned potential PET-MAD, 64 runs (170 atoms): 4,188 to 8,327 s each on 4 vCPUs (AMD EPYC).", "r²SCAN relaxation in our DFT code, 128 runs (170 atoms): 178 to 1,289 s each on 16 vCPUs (AMD EPYC, Intel Xeon).", "HSE06 single point in our DFT code, 4 runs (170 atoms): 519 to 1,327 s each on 16 vCPUs (AMD EPYC, Intel Xeon)."]}